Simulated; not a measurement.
{"material": "amorphous Ti₆₉Ir₂₅Zr₆", "family": "amorphous metals", "design": {"base": "Ti", "second": "Ir", "second_percent": 25, "third": "Zr", "third_percent": 6, "fourth": null, "fourth_percent": 0}, "nominal_atomic_percent": {"Ir": 25.0, "Ti": 69.0, "Zr": 6.0}, "method": "The learned potential PET-MAD-S 1.6 cooled 6 melts of about 100 atoms (starting temperature 1900 to 2300 K) at 15 to 51 K/ps, with its pressure corrected to DFT's, to 45% of their starting temperature, and then to 300 K in a few ps. r²SCAN then relaxed each glass's atoms and volume at 0 K. So fast a quench leaves more disorder than a real glass has, and the composition may really crystallise or unmix. VASP then calculated the cells in r²SCAN at one k-point, without spin. A cell counts as relaxed if no force is over 0.15 eV/Å. For the moduli, our DFT code relaxed the atoms of each cell further, to a tolerance of 0.01 eV/Å, in r²SCAN at one k-point, at VASP's volume and with spin treated as in VASP. In the cells that gave moduli, no atom moved by more than 0.08 Å. Our DFT code then relaxed the atoms again under each of six strains, at ±1%. A cell gives no moduli if an atom then moves by over 0.15 Å. The cells that stay elastic may be stiffer than the others. One k-point is coarse for a metal, so a finer mesh could move the moduli either way. The moduli are Voigt's averages, an upper bound. Neighbours are counted within the mean of their solid-angle shells, and their means are over the atoms. The mean bond length averages each kind of bond's median. The formation energy is from the elements' crystals and molecules, whose runs had their own cutoff and k-meshes, with no correction.", "check_against_measurements": {"summary": "Against measurements on amorphous metals, this method's mean error, and its root-mean-square error in a change, were: density 3% high and 9% (31 cases); Young's modulus 9% low and 17% (58 cases, and 2 with no value). Over amorphous materials of all sorts, they were 1% high and 2% for 50 bond lengths, and 1% high and 13% for 53 coordination numbers. No formation energy or thermal conductivity was compared. Magnetisations were compared almost only for alloys rich in Fe, Co and Ni. The spins start parallel, so a dilute alloy can keep a moment here and really be no ferromagnet, as Co₄₅Y₅₅ did, with 0.12 T. Moduli for which DFT relaxed the atoms under strain, as here, weren't compared with measurements. In those that were, a learned potential proposed how the atoms shift, which relaxes them less fully, and so gives stiffer values. So this record's method is probably further below measured moduli, on average, than that comparison shows.", "properties": {"density": {"bar": "missed, with an error in a change of 9%, against a bar of 5.5% and 80% for predicting no change", "least_change_taken_as_resolved": "10%"}, "Young's modulus": {"bar": "unchecked", "least_change_taken_as_resolved": "22%"}}}, "density_g_per_cm3": {"mean": 8.593, "standard_error": 0.019, "cells": 6}, "youngs_modulus_gpa": {"mean": 94.944, "standard_error": 4.321, "cells": 4}, "mean_coordination": {"mean": 12.623, "standard_error": 0.016, "cells": 6}, "mean_bond_length_angstrom": {"mean": 2.889, "standard_error": 0.002, "cells": 6}, "formation_energy_ev_per_atom": {"mean": -0.458, "standard_error": 0.005, "cells": 6}, "reuss_lower_bound_on_youngs_modulus_gpa": 87.391, "neighbours": {"Ir": {"Ir": {"number": 1.227, "median_distance_angstrom": 2.826}, "Ti": {"number": 9.313, "median_distance_angstrom": 2.744}, "Zr": {"number": 0.88, "median_distance_angstrom": 2.97}}, "Ti": {"Ir": {"number": 3.374, "median_distance_angstrom": 2.744}, "Ti": {"number": 8.705, "median_distance_angstrom": 2.952}, "Zr": {"number": 0.841, "median_distance_angstrom": 3.113}}, "Zr": {"Ir": {"number": 3.667, "median_distance_angstrom": 2.97}, "Ti": {"number": 9.667, "median_distance_angstrom": 3.113}, "Zr": {"number": 0.889, "median_distance_angstrom": 3.264}}}, "notes_on_the_results": {"remarks": ["2 of the 6 melts showed Bragg peaks at first, and ended amorphous only when cooled again, faster.", "Cell 1 gave no elastic constants. An atom moved by over 0.15 Å under a strain of 1%, which doesn't count as elastic.", "Cell 5 gave no elastic constants. An atom moved by over 0.15 Å under a strain of 1%, which doesn't count as elastic."]}, "run_times": ["tight r²SCAN relaxation in our DFT code, 6 runs (97 to 103 atoms): 45 to 103 s each on 16 vCPUs (AMD EPYC).", "r²SCAN relaxations in our DFT code at a strain of each sign, 28 runs (97 to 103 atoms): 95 to 331 s each on 16 vCPUs (AMD EPYC, Intel Xeon)."]}